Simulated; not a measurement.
{"formula": "Ag3AuSe2", "space_group": "R32", "property": "band gap", "method": {"name": "HSE06, without phonons or spin–orbit coupling, but for the values that name the coupling", "program": "dft", "known_error": "In our tests on 80 compounds of Cu or Ag, HSE06 missed the measured gap by 0.35 eV on average, and was usually too narrow."}, "notes": ["HSE06's band edges were sought on its k-mesh, at points where the ground state's bands lie at or near their edges, and where its own levels pointed to a narrower gap. So a place that symmetry doesn't fix is usually taken from those bands, and is only rough.", "The change that spin–orbit coupling makes to the gap is from HSE06 made self-consistent with it.", "Coordinates of k are in the reciprocal axes of the conventional cell."], "values": {"band_gap_eV": 0.61, "gap_type": "indirect", "valence_top_at": "near k = (0, 0, 0.72)", "conduction_bottom_at": "Γ", "least_direct_gap_eV": 1.19, "least_direct_gap_at": "Γ", "band_gap_with_spin_orbit_eV": 0.53, "least_direct_gap_with_spin_orbit_eV": 1.16}, "measured": ["Measured on Ag3AuSe2 (I4132): band gap 0.9 eV (powder, diffuse reflectance)."], "structure": {"cell": {"a": 7.378, "c": 8.516}, "sites": [["Ag", "9d", 0.7017, 0, 0], ["Au", "3b", 0, 0, 0.5], ["Se", "6c", 0, 0, 0.2092]], "relaxed_in": "r²SCAN", "starting_structure": "a calculated one from the Alexandria database"}, "ground_state": {"method": "r²SCAN", "program": "dft", "energy_above_hull_meV_per_atom": 34, "band_gap_eV": 0.18, "band_gap_with_spin_orbit_eV": 0.12, "magnetic_order": "none"}, "notes_on_the_results": {"notes": ["The remaining notes are on the crystal's structure and ground state.", "The crystal lies 34 meV per atom above another structure of this formula, a measured one (COD 9004898) in space group I4_132."]}, "run_times": {"this_property": ["HSE06 single point with band energies, 2 runs (6 atoms, bands at 1 k-point): 11 s (32 k-points) and 14 s (112 k-points) on 16 vCPUs (AMD EPYC).", "HSE06 single point (6 atoms, 112 k-points): 17 s on 16 vCPUs (AMD EPYC).", "HSE06+SOC single point with band energies (6 atoms, 32 k-points, bands at 1 k-point): 69 s on 16 vCPUs (AMD EPYC).", "Together these used 30 vCPU-minutes."]}}